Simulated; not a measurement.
{"formula": "Rb2TlScF6", "space_group": "R-3", "property": "refractive index and optical absorption", "method": {"name": "r²SCAN by independent particles, moved to HSE06's gap, without excitons, local fields, phonons or spin–orbit coupling", "program": "dft", "known_error": "In our tests on 54 crystals with direct gaps over 1.2 eV, it missed the refractive index measured below the gap by 3% on average, while Abbe numbers were about a quarter too high, and absorption near the edge was often only half the measured."}, "notes": ["If p, d or f levels of Tl form a band edge, spin–orbit coupling mixes them, which can shrink the spread between polarisations.", "The onsets share the error of HSE06's gap. In our tests on ten halides of Tl or Pb, HSE06 without spin–orbit coupling missed the measured gap by 0.3 eV on average, either way.", "In our tests on five halides of Tl or Pb, HSE06's gap with the coupling was 0.4 to 1.0 eV narrower than the measured one.", "Coordinates of k are in the reciprocal axes of the conventional cell.", "The remaining notes are on the crystal's structure and ground state.", "The gap of a halide in r²SCAN is typically 25 to 35% too narrow, by our tests.", "With spin–orbit coupling a gap in r²SCAN is usually too narrow, so it needn't be nearer the real one than the gap without."], "caution": "Some of these results are doubtful; see the notes after them.", "structure": {"cell": {"a": 6.615, "c": 15.276}, "sites": [["Rb", "6c", 0, 0, 0.257], ["Tl", "3a", 0, 0, 0], ["Sc", "3b", 0, 0, 0.5], ["F", "18f", 0.0558, 0.2723, 0.5766]], "relaxed_in": "r²SCAN", "starting_structure": "a calculated one from the Alexandria database"}, "values": {"refractive_index_at_long_wavelengths": 1.56, "electronic_permittivity": 2.45, "refractive_index_at_589_nm": 1.58, "birefringence_at_long_wavelengths": 0.002, "birefringence_at_589_nm": 0.004, "abbe_number": 45, "onset_of_direct_absorption_at_1_per_μm_eV": 6.24, "onset_above_band_gap_eV": 0.02, "onset_of_direct_absorption_at_10_per_μm_eV": 6.46, "direct_absorption_at_589_nm_per_μm": 0, "efficiency_of_an_ideal_solar_cell_0.5_μm_thick_by_direct_absorption_percent": 0.0}, "ground_state": {"method": "r²SCAN", "program": "dft", "energy_above_hull_meV_per_atom": 17, "magnetic_order": "none"}, "notes_on_the_results": {"notes": ["Every transition is moved up by 0.78 eV, which makes the least direct gap 6.23 eV, as in HSE06. That is also its band gap, to within 0.02 eV.", "The transition across r²SCAN's least direct gap, at the zone-boundary point k = (0, 0, 1.5), is allowed: its Kane energy 2|p|²/m is 1.52 eV, as a mean over polarisations (0.00 across c and 4.5 along c).", "Some polarisation reaches 1 per μm at 6.23 eV, and at 6.44 eV all of them do, a spread of 0.21 eV. By axis, it is first reached at 6.44 eV across c and 6.23 eV along c.", "Up to 13 eV, the mean ε₂, smoothed by 0.1 eV, has peaks of 2.5 at 6.8 eV, 3.2 at 7.7 eV, 3.9 at 9.3 eV and 1.8 at 12.1 eV.", "Spin–orbit coupling, which is left out, narrows the least direct gap by 0.30 eV, and may move the onsets by as much."]}, "run_times": {"this_property": ["HSE06 single point with band energies (10 atoms, 3×3×3 k-mesh, bands at 4 k-points): 13 s on 16 vCPUs (AMD EPYC).", "r²SCAN single point with independent-particle optics (10 atoms, 98 k-points, 85 bands, k·p interpolation between the k-points): 29 s on 4 vCPUs (Intel Xeon).", "r²SCAN single point with independent-particle optics (10 atoms, 98 k-points, 1 k-point for the optics, 28 empty bands): 9 s on 4 vCPUs (Intel Xeon).", "Together these used 6.0 vCPU-minutes."]}}